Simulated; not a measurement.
{"reaction": "[Ir(OH)₃(H₂O)₃]⁺ + e⁻ ⇌ [Ir(OH)₃(H₂O)₃]", "what": "Reduction of Ir(IV) with only water's ligands, at a net charge of +1, to Ir(III), with no proton", "about": "An equilibrium in water at 25 °C and infinite dilution, of the sort that decides what wet etches, cleans and polishes dissolve and keep in solution. A complex here has one central atom, and is given in its lowest form found, with whatever number of bound waters that has. Ions and ligands are crossed to fill series, so many of these species would really precipitate, polymerise or react further, or form too slowly to be seen, and none of that is considered.", "series": ["Reduction of M(IV) with only water's ligands, at a net charge of +1, to M(III), with no proton", "Reduction of Ir(IV) with only water's ligands, at a net charge of q, to Ir(III), with no proton"], "method": {"solvent": "There are two models of the water, both inside a continuum. The fuller one gives each solute 12 explicit outer waters, beyond any that are bound to its centre. The other has no outer waters. The continuum has no hydrogen bonds, and hydrates small or highly charged ions too weakly, so without outer waters a reaction that neutralises charge is often too favourable by many powers of ten.", "structures": "The learned potential OrbMol-v2, with a cheap continuum and corrections from DFT, searched the number of bound waters, the donors, the protons' places, the shape and the conformation. The lowest forms were then relaxed in B3LYP-D4 by PySCF, in C-PCM water with SMD's radii, with def2-SVP on H to F, def2-TZVP on heavier atoms (less the main groups' f functions), and diffuse functions on N, chalcogens and halogens. They were ranked by their free energy in ωB97M-V, the main method, less 8 kJ/mol for each bound water, which is our estimate of its gain from outer waters. The lowest was given outer waters, as were any close second and any likely form with one or two more bound waters, which may last only among outer ones. The lowest of those was then taken, by that method and the potential's vibrations, or by DFT's own where those were in doubt. It's used in every method. The model with no outer waters uses the form from which that cluster was begun, which needn't be its own lowest. Except under its clusters, a species is described below as it is with no outer waters.", "outer_waters": "The learned potential searched about 250 arrangements of the outer waters on that form, and B3LYP-D4 relaxed the whole of the likeliest cluster in which the solute keeps its protons and ligands. Its vibrations are from one-sided differences of DFT's forces, less the potential's estimate of their anharmonic error. A solute X has the chemical potential of X(H₂O)₁₂, less that of (H₂O)₁₂ at a twelfth of the liquid's concentration. One minimum so stands for the liquid's many arrangements. Bound waters may come off as it relaxes, which leaves more than 12 outer ones, and those further ones are subtracted at water's own chemical potential. The solute's conformation isn't searched again among the waters, so it may keep an inner hydrogen bond that they would really open. A free ligand, or an ion with only water's ligands, usually has the mean of two or three independent searches. Any CCSD(T) value with outer waters is ωB97M-V's, plus what CCSD(T) changes in the reaction without them, in which each proton is for this counted as H₃O⁺ less H₂O. There is none if a species has another form among the waters.", "free_energies": "All methods share the terms for nuclear motion: a rigid rotor with B3LYP-D4's unscaled harmonic vibrations, from differences of its forces, with Grimme's free-rotor entropy for modes under about 100 cm⁻¹. Small imaginary wavenumbers, which waters' nearly free turns often give, count as real. The terms include the spin's multiplicity and the symmetry number, which for a complex and its clusters is that of its donors on the nearest ideal polyhedron, halved if it's chiral and its ligand isn't. A linear complex has the whole molecule's, if that is larger. Other forms, conformers and orbital degeneracy aren't counted. Solutes are at 1 mol/L, and water is the pure liquid.", "energies": "Final energies are single points by PySCF, in the def2-TZVPD basis with density fitting, in SMD's continuum of water at 25 °C, with SMD18's radii for Br and I and at least 2 Å for each metal. Elements past Kr have def2's scalar-relativistic core potentials, and there is no other relativity, no spin–orbit coupling and no counterpoise correction. The second continuum is C-PCM, with 1.2 times the van der Waals radii (1.32 Å for H, and at least 2.4 Å for metals) and no surface tensions. The values in a vacuum are on the same structures. There most ions with two or more negative charges don't bind their last electrons, which only the basis holds in. Open shells are unrestricted. Several fillings of the centre's open shell were tried where its levels lie close.", "water": "With outer waters, a water molecule's chemical potential is the step from (H₂O)₁₂ to (H₂O)₁₃, by the means of about 16 searches of each. Without them, it's that of one molecule in the continuum, at 55.34 mol/L.", "protons": "With outer waters, the proton's chemical potential is calculated, as the step from (H₂O)₁₂ to H⁺(H₂O)₁₂. Without them it isn't calculated: its hydration free energy is −1112.5 kJ/mol, which Tissandier and colleagues derived from measurements (as given by Kelly, Cramer and Truhlar, J. Phys. Chem. B 111, 408).", "electrons": "The electron is at the standard hydrogen electrode, with H₂ gas at 1 bar calculated in the same method.", "properties": "Charges, spins and Wiberg's bond orders are of ωB97M-V's orbitals in SMD, in intrinsic atomic orbitals that are built on the free atoms' Hartree–Fock orbitals. The frontier levels are that calculation's too, where the lowest empty one is often a diffuse state, and the dipole is about the centre of mass.", "tests": "Of 464 species that were searched again with twice the starts, 13 came out over 14 kJ/mol lower with outer waters, which is 2.5 powers of ten in a constant, and 13 as much higher. The largest fall was 25 kJ/mol. Of 925 searches of outer waters on ions that had several, 1 ended over 25 kJ/mol above their middle one, or the lower of two. Such a stray is left out, but wouldn't be noticed in a complex with a ligand, which nearly always has only one. In 189 reactions with no outer waters, ωB97M-V/def2-QZVPPD was 2.9 kJ/mol from the main method on average (4.2% of their free energies' mean size). In 189 reactions with no outer waters, ωB97M-V by Psi4 was 0.9 kJ/mol from the main method on average (1.3% of their free energies' mean size).", "runs": "The runs below include those on rival forms, whose warnings needn't apply to the forms that are used."}, "results": [{"model": "with 12 outer waters", "equation": "[Ir(OH)₃(H₂O)₃]⁺ + e⁻ ⇌ [Ir(OH)₃(H₂O)₃]", "known_error": "Against 76 potentials that were measured, or follow from measured constants, ωB97M-V's values with 12 outer waters were 0.20 V off on average (34% of their mean size), with a mean error of +0.12. The other methods' average misses were: PBE0-D3(BJ) 0.19, r²SCAN-D4 0.31, CCSD(T) 0.08 (on 12). Between like-charged cases that differ only in the ion or the ligand, the 104 changes were off by 35% of their measured mean size, and 96% of the 83 of 0.2 V or more had the right sign. Within one oxidation state, the 46 changes were off by 14% of their measured mean size, and 100% of the 35 of 0.2 V or more had the right sign. The check of ωB97M-V, whose marks were 0.3 V, 50% and 85%, was passed. For the 4 with this case's charges, the mean error was +0.19. For the 47 with only water's ligands, the mean error was +0.14, with a standard deviation of 0.27. Too few have this ion to give an error for those.", "scatter": "Independent searches of one solute's outer waters scatter by about 6 kJ/mol, which here is a standard deviation of about 0.05 in the value.", "standard potential against the hydrogen electrode, in V": {"ωB97M-V": 0.82, "PBE0-D3(BJ)": 0.68, "r²SCAN-D4": 0.36}, "agreement": "The 3 methods agree in sign, and span 0.46, or 56% of ωB97M-V's value. They share the structures and the model of the water, whose errors aren't in that spread."}, {"model": "with no outer waters", "equation": "[Ir(OH)₃(H₂O)₃]⁺ + e⁻ ⇌ [Ir(OH)₃(H₂O)₃]", "known_error": "Against 76 potentials that were measured, or follow from measured constants, ωB97M-V's values with no outer waters were 0.47 V off on average (83% of their mean size), with a mean error of +0.43. The other methods' average misses were: PBE0-D3(BJ) 0.36, r²SCAN-D4 0.27, LC-ωPBE-D3(BJ) 0.44, CCSD(T) 0.29 (on 12). Between like-charged cases that differ only in the ion or the ligand, the 104 changes were off by 29% of their measured mean size, and 99% of the 83 of 0.2 V or more had the right sign. Within one oxidation state, the 46 changes were off by 18% of their measured mean size, and 100% of the 35 of 0.2 V or more had the right sign. The check of ωB97M-V, whose marks were 0.3 V, 50% and 85%, was missed. For the 4 with this case's charges, the mean error was +0.48. For the 47 with only water's ligands, the mean error was +0.43, with a standard deviation of 0.37. Too few have this ion to give an error for those.", "standard potential against the hydrogen electrode, in V": {"ωB97M-V": 0.82, "PBE0-D3(BJ)": 0.41, "r²SCAN-D4": 0.14, "LC-ωPBE-D3(BJ)": 0.52}, "agreement": "The 4 methods agree in sign, and span 0.68, or 83% of ωB97M-V's value. They share the structures and the model of the water, whose errors aren't in that spread.", "in_another_continuum": {"ωB97M-V in C-PCM": 0.94}}], "free_energy's_parts_kJ_per_mol, with H₂ as the reductant": {"ωB97M-V energy in a vacuum": 832.5, "ωB97M-V SMD solvation": 229.7, "the protons' cited hydration": -1112.5, "B3LYP-D4 nuclear motion, with spin and symmetry": -29.2, "total with no outer waters": -79.5, "ωB97M-V change to the model with outer waters": 0.0, "total with 12 outer waters": -79.6}, "species": [{"species": "[Ir(OH)₃(H₂O)₃]⁺", "spin": "doublet", "spins_tried": ["doublet"], "ωB97M-V_⟨S²⟩": 0.753, "coordination_number": 6, "shape": "octahedral", "opposite_each_other": ["H₂O and H₂O", "H₂O and OH", "OH and OH"], "bonds_to_the_centre": [{"donor": "OH", "B3LYP-D4_lengths_Å": [1.926, 1.965, 1.965], "ωB97M-V_bond_orders": [0.75, 0.62, 0.62]}, {"donor": "H₂O", "B3LYP-D4_lengths_Å": [2.059, 2.059, 2.141], "ωB97M-V_bond_orders": [0.38, 0.39, 0.28]}], "ωB97M-V_charges_e": {"Ir": 1.69, "OH, on average": -0.47, "H₂O, on average": 0.24}, "ωB97M-V_spin_on_the_centre": 0.68, "most_positive_proton": {"on": "O", "ωB97M-V_charge_e": 0.456, "B3LYP-D4_bond_length_Å": 0.976}, "ωB97M-V_levels_eV": {"highest filled": -9.406, "lowest empty": -1.426}, "ωB97M-V_dipole_D": 7.42, "ωB97M-V_SMD_solvation_energy_kJ_per_mol": -395.5, "B3LYP-D4_zero_point_energy_kJ_per_mol": 312.7, "symmetry_number": 2, "searched": {"relaxations by the learned potential": 396, "constitutions ranked by DFT": 12, "forms that DFT began to relax": 14}, "B3LYP-D4_harmonic_wavenumbers_cm⁻¹": "60 130 145 164 180 184 192 209 221 225 238 263 323 351 397 446 472 500 555 586 609 644 668 679 757 844 869 954 1036 1039 1577 1594 1595 3678 3686 3697 3736 3745 3749 3754 3755 3769", "B3LYP-D4_atoms_Å": "Ir 0.000 0.000 0.000; O -0.908 -1.742 -0.030; O -1.666 1.003 0.678; O 0.489 -0.492 2.026; O 1.676 -0.941 -0.738; O 1.101 1.604 0.278; O -0.537 0.492 -1.783; H -2.274 1.242 -0.047; H 0.113 0.150 -2.421; H 2.506 -0.627 -0.333; H 0.990 -1.324 2.105; H -1.834 -1.658 0.251; H 0.554 2.336 0.608; H -2.197 0.495 1.321; H 1.053 0.196 2.424; H 1.658 -1.909 -0.614", "its_clusters_with_outer_waters": [{"hydrogen_bonds_given_to_the_outer_waters": 7, "hydrogen_bonds_taken_from_them": 5, "ωB97M-V_charge_on_them_e": 0.31, "B3LYP-D4_bonds_to_the_centre_Å": {"OH": [1.95, 1.964, 1.99], "H₂O": [2.054, 2.067, 2.079]}, "ωB97M-V_chemical_potential_less_that_with_no_outer_waters_kJ_per_mol": -61.6}, {"hydrogen_bonds_given_to_the_outer_waters": 8, "hydrogen_bonds_taken_from_them": 5, "ωB97M-V_charge_on_them_e": 0.33, "B3LYP-D4_bonds_to_the_centre_Å": {"OH": [1.952, 1.97, 1.977], "H₂O": [2.049, 2.062, 2.078]}, "ωB97M-V_chemical_potential_less_that_with_no_outer_waters_kJ_per_mol": -62.6}, {"hydrogen_bonds_given_to_the_outer_waters": 8, "hydrogen_bonds_taken_from_them": 4, "ωB97M-V_charge_on_them_e": 0.39, "B3LYP-D4_bonds_to_the_centre_Å": {"OH": [1.96, 1.961, 1.972], "H₂O": [2.051, 2.064, 2.11]}, "ωB97M-V_chemical_potential_less_that_with_no_outer_waters_kJ_per_mol": -46.6}], "the_first_cluster's_B3LYP-D4_atoms_Å": "Ir 0.000 0.000 0.000; O -0.433 -1.942 -0.030; O -1.874 0.480 0.691; O 0.523 -0.203 2.001; O 1.880 -0.504 -0.695; O 0.590 1.867 0.153; O -0.587 0.237 -1.844; H -2.202 1.384 0.376; H 0.089 -0.103 -2.478; H 2.656 0.017 -0.323; H 0.212 -1.059 2.426; H -1.307 -2.135 0.344; H -0.106 2.437 0.516; H -2.571 -0.199 0.423; H 1.516 -0.174 2.193; H 2.078 -1.461 -0.508; O 2.686 -3.029 2.659; H 2.543 -3.197 1.696; H 3.237 -3.757 2.985; O -3.556 -1.385 -0.045; H -3.379 -1.399 -1.025; H -4.499 -1.184 0.054; O 0.047 -2.472 3.268; H -0.518 -3.103 2.798; H 0.967 -2.810 3.147; O -2.735 -1.256 -2.612; H -2.014 -0.626 -2.358; H -2.237 -2.083 -2.763; O -2.616 2.857 -0.101; H -2.265 2.896 -1.031; H -3.575 2.976 -0.177; O 3.988 0.765 0.255; H 3.755 1.729 0.156; H 4.804 0.619 -0.247; O 2.918 3.188 -0.051; H 2.979 3.776 0.717; H 2.029 2.748 0.026; O 3.058 -0.274 2.638; H 3.134 -1.254 2.663; H 3.547 0.024 1.839; O -0.530 -3.078 -2.519; H -0.467 -2.727 -1.595; H -0.313 -4.020 -2.461; O 0.947 -1.111 -3.754; H 1.875 -1.180 -3.487; H 0.517 -1.922 -3.390; O 1.976 -3.083 0.039; H 2.112 -3.788 -0.612; H 0.998 -2.934 0.090; O -1.496 2.669 -2.551; H -0.738 3.263 -2.664; H -1.102 1.782 -2.334"}, {"species": "[Ir(OH)₃(H₂O)₃]", "spin": "singlet", "spins_tried": ["singlet"], "coordination_number": 6, "shape": "octahedral", "opposite_each_other": ["H₂O and OH", "H₂O and OH", "H₂O and OH"], "bonds_to_the_centre": [{"donor": "OH", "B3LYP-D4_lengths_Å": [2.012, 2.012, 2.013], "ωB97M-V_bond_orders": [0.55, 0.55, 0.55]}, {"donor": "H₂O", "B3LYP-D4_lengths_Å": [2.145, 2.145, 2.146], "ωB97M-V_bond_orders": [0.27, 0.27, 0.27]}], "ωB97M-V_charges_e": {"Ir": 1.3, "OH, on average": -0.6, "H₂O, on average": 0.17}, "most_positive_proton": {"on": "O", "ωB97M-V_charge_e": 0.437, "B3LYP-D4_bond_length_Å": 0.973}, "ωB97M-V_levels_eV": {"highest filled": -8.283, "lowest empty": 0.636}, "ωB97M-V_dipole_D": 6.12, "ωB97M-V_SMD_solvation_energy_kJ_per_mol": -165.9, "B3LYP-D4_zero_point_energy_kJ_per_mol": 302.1, "symmetry_number": 3, "searched": {"relaxations by the learned potential": 264, "constitutions ranked by DFT": 5, "forms that DFT began to relax": 6}, "B3LYP-D4_harmonic_wavenumbers_cm⁻¹": "85 91 106 122 133 144 183 187 190 201 202 209 221 228 249 372 389 390 554 554 556 590 604 608 700 707 709 907 910 921 1591 1592 1594 3699 3701 3704 3762 3764 3764 3772 3772 3774", "B3LYP-D4_atoms_Å": "Ir 0.000 0.000 0.000; O 1.963 -0.441 0.046; O 0.172 0.995 -1.741; O -0.209 -1.034 1.868; O -0.454 -1.724 -0.932; O 0.457 1.830 1.023; O -2.090 0.484 -0.012; H 2.077 -1.268 -0.447; H 1.088 0.886 -2.039; H -0.716 -1.859 1.772; H 0.672 -1.314 2.177; H -0.375 -1.559 -1.884; H 0.505 2.557 0.376; H 1.337 1.806 1.438; H -2.591 -0.272 -0.369; H -2.289 1.222 -0.614", "its_clusters_with_outer_waters": [{"hydrogen_bonds_given_to_the_outer_waters": 7, "hydrogen_bonds_taken_from_them": 8, "ωB97M-V_charge_on_them_e": -0.16, "B3LYP-D4_bonds_to_the_centre_Å": {"OH": [2.038, 2.038, 2.043], "H₂O": [2.102, 2.109, 2.11]}, "ωB97M-V_chemical_potential_less_that_with_no_outer_waters_kJ_per_mol": -74.9}, {"hydrogen_bonds_given_to_the_outer_waters": 7, "hydrogen_bonds_taken_from_them": 6, "ωB97M-V_charge_on_them_e": -0.12, "B3LYP-D4_bonds_to_the_centre_Å": {"OH": [2.039, 2.046, 2.047], "H₂O": [2.104, 2.109, 2.114]}, "ωB97M-V_chemical_potential_less_that_with_no_outer_waters_kJ_per_mol": -61.8}, {"hydrogen_bonds_given_to_the_outer_waters": 9, "hydrogen_bonds_taken_from_them": 6, "ωB97M-V_charge_on_them_e": -0.12, "B3LYP-D4_bonds_to_the_centre_Å": {"OH": [2.04, 2.046, 2.047], "H₂O": [2.111, 2.113, 2.113]}, "ωB97M-V_chemical_potential_less_that_with_no_outer_waters_kJ_per_mol": -55.3}], "the_first_cluster's_B3LYP-D4_atoms_Å": "Ir 0.000 0.000 0.000; O 1.957 -0.414 -0.389; O -0.297 0.432 -1.970; O 0.269 -0.471 2.039; O -0.482 -1.944 -0.402; O 0.487 1.994 0.454; O -2.000 0.523 0.416; H 2.068 -1.370 -0.510; H 0.518 0.214 -2.446; H -0.606 -0.715 2.450; H 0.885 -1.249 2.189; H -0.747 -1.993 -1.333; H 1.001 2.467 -0.264; H 1.039 2.039 1.279; H -2.678 -0.059 -0.039; H -2.211 1.456 0.128; O 3.806 0.464 1.286; H 3.118 0.117 0.641; H 4.360 1.064 0.766; O 1.941 -2.494 2.424; H 1.614 -3.109 3.098; H 1.864 -2.982 1.562; O -0.848 2.912 -2.523; H -0.652 1.930 -2.364; H -1.189 2.979 -3.427; O 3.020 0.988 -2.361; H 3.981 0.982 -2.245; H 2.655 0.410 -1.625; O -2.513 -2.907 0.922; H -2.450 -3.870 0.998; H -1.688 -2.601 0.423; O 1.877 1.730 2.763; H 1.283 0.957 2.850; H 2.674 1.342 2.320; O -2.240 -0.971 2.851; H -2.401 -1.771 2.294; H -2.475 -0.241 2.247; O 1.732 3.258 -1.533; H 2.247 2.500 -1.910; H 0.908 3.296 -2.066; O -2.332 -0.872 -3.078; H -1.559 -0.354 -2.700; H -2.739 -0.288 -3.735; O 1.600 -3.490 -0.055; H 1.395 -4.422 -0.218; H 0.749 -2.977 -0.229; O -2.613 2.978 -0.454; H -2.337 3.668 0.168; H -2.005 3.070 -1.231; O -3.782 -1.061 -0.765; H -3.329 -1.091 -1.645; H -3.512 -1.878 -0.295"}], "run_times": ["a search by a learned potential (OrbMol-v2, with a cheap continuum), with single points by B3LYP-D4 in C-PCM water in PySCF, 3 runs (3 to 16 atoms): 18 to 190 s each on 8 vCPUs (AMD EPYC, Intel Xeon).", "relaxation of the likeliest forms by B3LYP-D4 in C-PCM water, in PySCF, 4 runs (16 atoms): 253 to 652 s each on 8 vCPUs (AMD EPYC).", "a search by a learned potential (OrbMol-v2, with a cheap continuum), with single points and forces by B3LYP-D4 in C-PCM water in PySCF, 3 runs (16 atoms): 123 to 254 s each on 8 vCPUs (AMD EPYC, Intel Xeon).", "relaxation of the likeliest forms by B3LYP-D4 in C-PCM water, in PySCF (3 atoms): 17 s on 4 vCPUs (AMD EPYC).", "vibrations by B3LYP-D4 in C-PCM water, in PySCF, 2 runs (2 to 3 atoms): 5 to 7 s each on 4 vCPUs (AMD EPYC).", "def2-TZVPD single points in PySCF, in four functionals in SMD water, and in ωB97M-V also in C-PCM and a vacuum, 10 runs (2 to 16 atoms): 5 to 588 s each on 4 vCPUs (AMD EPYC, Intel Xeon).", "vibrations by B3LYP-D4 in C-PCM water, in PySCF, 3 runs (16 atoms): 218 to 263 s each on 16 vCPUs (AMD EPYC, Intel Xeon).", "a search of outer waters by a learned potential (OrbMol-v2, with a cheap continuum), 6 runs (52 atoms): 427 to 1,375 s each on 32 vCPUs (AMD EPYC, Intel Xeon).", "relaxation with outer waters by B3LYP-D4 in C-PCM water, in PySCF, 6 runs (52 atoms): 693 to 1,831 s each on 16 vCPUs (AMD EPYC, Intel Xeon).", "vibrations with outer waters by B3LYP-D4 in C-PCM water, in PySCF, 15 runs (52 atoms): 1,312 to 2,098 s each on 32 vCPUs (AMD EPYC, Intel Xeon).", "def2-TZVPD single points in PySCF, in three functionals in SMD water, 6 runs (52 atoms): 999 to 1,709 s each on 16 vCPUs (AMD EPYC, Intel Xeon).", "relaxation by B3LYP-D4 in C-PCM water, in PySCF (2 atoms): 17 s on 4 vCPUs (AMD EPYC)."]}